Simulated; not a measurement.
{"formula": "BaEuAg2", "space_group": "Pmn2_1", "property": "magnetic ground state among collinear orders", "method": {"name": "r²SCAN", "program": "dft", "known_error": "On compounds whose moments are Eu's in our tests, it told rightly whether a magnet has a net moment or is an antiferromagnet in 40 of 65, gave a net moment to 25 of the 51 antiferromagnets, and gave moments to all 6 that have no magnetic order. Its competing phases and elements may have used any of our builds. Put on one zero, their energies agreed within 0.13 meV per atom in nine of ten, but about one magnetic run in fifty ended in another state."}, "notes": ["The moments are spins alone, and a site's is that within a sphere whose radius is about 0.4 of its atom's shortest bond.", "The polarisation is averaged over about 0.1 eV.", "Eu's filled 4f levels lie too high, and can add states of one spin at the Fermi level, so the polarisation may be far too large.", "r²SCAN puts Eu's filled 4f levels too high, which narrows the gap of a compound of divalent Eu or closes it, and its volume can be 5% too small.", "r²SCAN can choose the wrong magnetic order in a metal."], "caution": "Some of these results are doubtful; see the notes after them.", "structure": {"cell": {"a": 4.842, "b": 8.396, "c": 6.369}, "sites": [["Ba", "2a", 0, 0.0737, 0], ["Eu", "2a", 0, 0.5663, 0.2361], ["Ag", "2a", 0, 0.239, 0.4938], ["Ag", "2a", 0, 0.693, 0.7509]], "relaxed_in": "r²SCAN", "starting_structure": "a calculated one from the Open Quantum Materials Database"}, "values": {"magnetic_order": "ferromagnetic", "kind_of_order_is_decided_in_this_method": true, "net_moment_μB_per_formula_unit": 7.4, "magnetisation_T": 0.67, "site_moments_μB": {"Ba": 0.03, "Eu": 6.91}, "spin_polarisation_at_fermi_level_percent": 15, "list_of_orders": [{"order": "parallel spins", "energy_meV_per_magnetic_atom": 0}, {"order": "spins opposed in none of the Eu–Eu pairs at 4.15 Å, none at 6.37 Å and all at 8.31 Å", "energy_meV_per_magnetic_atom": 1.0}, {"order": "spins opposed in all of the Eu–Eu pairs at 4.15 Å, none at 6.37 Å and all at 8.31 Å", "energy_meV_per_magnetic_atom": 1.9}, {"order": "spins opposed in half of the Eu–Eu pairs at 4.15 Å, all at 6.37 Å and half at 8.31 Å", "energy_meV_per_magnetic_atom": 3.0}]}, "ground_state": {"method": "r²SCAN", "program": "dft", "energy_above_hull_meV_per_atom": 15}, "notes_on_the_results": {"notes": ["By their coarse meshes of k-points, the list's energies can be several meV off.", "This is the lowest state found from seven collinear starts. The list's distances and energies, per Eu, are from rougher runs with fewer k-points, on the structure relaxed from parallel spins. With the full k-points, and relaxed only where that promised a gain, the best other state lies 4.6 meV per Eu higher. The list leaves out further states, from +3.5 up."]}}